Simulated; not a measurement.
{"formula": "Ti6InAl", "space_group": "P-6m2", "property": "magnetic ordering temperature, exchange couplings and magnons", "method": {"name": "r²SCAN linear response, with a classical Monte Carlo", "program": "The DFT code and UppASD 6.0.2"}, "notes": ["The spins are turned slightly, with all the electrons free to relax, and the energy is mapped on E = −Σ J e·e over pairs of unit vectors, so a positive J favours parallel spins.", "The model leaves out anisotropy, which can hold a collinear order against a small gain.", "The Curie–Weiss temperature is much rougher than an ordering temperature, and can have the wrong sign where couplings compete.", "A coupling's neighbours are the number of such pairs that an atom of its first site has, on average.", "An element's sites are numbered as they come in the structure."], "caution": "Some of these results are doubtful; see the notes after them.", "structure": {"cell": {"a": 5.827, "c": 4.731}, "sites": [["Ti", "3j", 0.4971, 0.5029, 0], ["Ti", "3k", 0.8325, 0.1675, 0.5], ["In", "1a", 0, 0, 0], ["Al", "1d", "1/3", "2/3", 0.5]], "relaxed_in": "r²SCAN", "starting_structure": "a calculated one from the Open Quantum Materials Database"}, "values": {"curie_temperature_K": null, "mean_field_temperature_K": null, "curie_weiss_temperature_K": -421, "model_keeps_the_order": false, "magnon_bandwidth_meV": null, "mean_spins_with_what_they_induce_μB": {"Ti1": 0.41, "Ti2": 0.42}, "chief_couplings": [{"pair": "Ti1–Ti1", "distance_Å": 2.86, "neighbours": 2, "spins": "parallel", "J_meV": -7.0}, {"pair": "Ti1–Ti1", "distance_Å": 2.96, "neighbours": 2, "spins": "parallel", "J_meV": -1.6}, {"pair": "Ti2–Ti2", "distance_Å": 2.9, "neighbours": 2, "spins": "parallel", "J_meV": -1.1}, {"pair": "Ti2–Ti2", "distance_Å": 2.93, "neighbours": 2, "spins": "parallel", "J_meV": -8.2}, {"pair": "Ti2–Ti2", "distance_Å": 4.73, "neighbours": 2, "spins": "parallel", "J_meV": 2.4}, {"pair": "Ti1–Ti2", "distance_Å": 2.91, "neighbours": 4, "spins": "opposed", "J_meV": -2.5}, {"pair": "Ti1–Ti2", "distance_Å": 4.1, "neighbours": 4, "spins": "opposed", "J_meV": -5.0}, {"pair": "Ti1–Ti2", "distance_Å": 5.01, "neighbours": 4, "spins": "opposed", "J_meV": -1.3}, {"pair": "Ti1–Ti2", "distance_Å": 5.05, "neighbours": 4, "spins": "opposed", "J_meV": -1.1}]}, "ground_state": {"method": "r²SCAN", "program": "dft", "energy_above_hull_meV_per_atom": 16, "magnetic_order": "ferrimagnetic"}, "notes_on_the_results": {"notes": ["In this calculation it is a metal.", "All of one atom's couplings add up to: Ti1 +22.0, Ti2 +19.9 meV. In such a sum each counts as positive where it favours this order. The model fades them out between 12 and 24 Å, and each sum is of the faded ones, though the chief couplings are given whole. In the model, parallel spins lie 65 meV per spin above this order, with the structure held.", "Cooled in UppASD, the model ends in a spiral or canted state, 3.1 meV per spin below this order. That gain is 23.0% of the cooled state's energy. In that state the Ti2–Ti2 pairs at 2.93 Å that are parallel in this order have a mean cosine of −0.50, and the Ti1–Ti2 pairs at 4.10 Å that are opposed in this order have a mean cosine of 0.00.", "In a classical Monte Carlo (UppASD) the cooled state orders at 52 K, against 109 K in mean field. Since that state isn't the collinear order that was calculated, neither of its temperatures is given as a value. Couplings from small turns may not hold so far from the calculated order, so they suggest only that turning some spins would lower it. Moments this small change their size as they turn, which the model leaves out, so the temperatures may be wrong by a factor of two or more.", "The response is on a k-mesh of 891 points, with a smearing of 0.1 eV.", "A metal's distant couplings converge slowly. In our test on 142 metals of up to 16 atoms, by the force theorem, a k-mesh 1.5 times as fine, with the couplings faded out by 36 Å, changed the mean-field temperature by a median 1%. It changed those stiffnesses and magnon speeds that we would give as values by a median 3%, and one in ten by over 14%, and it reversed the order's stability against small turns in 9 of the metals.", "The remaining notes are on the crystal's structure and ground state.", "Its opposed Ti moments are equal, as in an antiferromagnet, and it counts as ferrimagnetic only because no symmetry relates their sites. Only some starts reach its moments, and DFT often gives such a metal moments that the real one lacks, so this one's may not be real."]}, "run_times": {"this_property": ["r²SCAN single point (8 atoms, 150 k-points, spin-polarised, light settings): 13 s on 4 vCPUs (AMD EPYC).", "r²SCAN single point with exchange couplings (8 atoms, 891 k-points, spin-polarised): 25 min on 16 vCPUs (Intel Xeon).", "UppASD, classical Heisenberg Monte Carlo temperature scan with the model's ground state (6 spins and 7,536 couplings per cell, supercells of some thousands of spins): 9.9 min on 4 vCPUs (AMD EPYC).", "Together these used 7.3 vCPU-hours."]}}